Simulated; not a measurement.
{"formula": "AgMg2GaSe4", "space_group": "I-42m", "property": "lattice thermal conductivity", "of": {"temperature_K": 600}, "method": {"name": "the phonons' Boltzmann equation with three-phonon, four-phonon and isotope scattering, and wave-like tunnelling between branches, on forces from r²SCAN+rVV10", "program": "The DFT code, phono3py 4.13 and FourPhonon 1.3, with our own scripts for the force constants", "known_error": "In our tests near 300 K, some in PBEsol, crystals that were too anharmonic for this method or had imaginary modes came out at 0.3 to 4 times the measured value."}, "notes": ["The crystal is taken as perfectly ordered, and any mixing of its elements on one kind of site, as in a solid solution, would usually lower the conductivity, and greatly if their masses differ widely.", "Wavevectors q are in the reciprocal axes of the conventional cell.", "The remaining notes are on the crystal's structure and ground state.", "r²SCAN+rVV10 puts Cu's and Ag's filled d levels too high, so such a compound's gap is typically 0.6 to 1.1 eV too narrow, and can close."], "caution": "Some of these results are doubtful; see the notes after them.", "values": {"conductivity_W_per_m_K": null}, "structure": {"cell": {"a": 5.987, "c": 11.27}, "sites": [["Ag", "2a", 0, 0, 0], ["Mg", "4d", 0, 0.5, 0.25], ["Ga", "2b", 0, 0, 0.5], ["Se", "8i", 0.2324, 0.2324, 0.3769]], "relaxed_in": "r²SCAN+rVV10", "starting_structure": "a calculated one, made by putting other elements into a structure from the Materials Project or the Crystallography Open Database and relaxing it with the learned potential PET-OMat"}, "ground_state": {"method": "r²SCAN+rVV10", "program": "dft", "energy_above_hull_meV_per_atom": 17, "magnetic_order": "none"}, "notes_on_the_results": {"notes": ["The conductivity isn't settled, since in displacements as large as thermal motion's at 600 K the cubic forces are 30.9% of the harmonic ones, and we trust force constants of the lattice at rest only up to 30%. Its phonons' widths are on average 5.2% of their frequencies. The fitted force constants give no imaginary phonon.", "The solution itself came to 1.09 W/(m K), as a mean over directions. That and the figures below may be far off, and count as no values. In our tests, crystals that were too anharmonic mostly came out at 0.4 to 0.9 times their measured conductivities, but CuI at 4 times. The force constants were fitted to the forces in 140 randomly displaced supercells, with Born charges found by perturbation theory with r²SCAN.", "By direction, the solution came to 1.13 W/(m K) in the plane of a and b, and 1.03 along c.", "The heat capacity is 1.61 MJ/(m³ K). In displacements as large as classical thermal motion's, the cubic forces are 31% of the harmonic ones. The strongest bonds set that figure, which says little of a loosely held atom. Over all the modes, most of which carry little heat, the phonons' widths are on average 5.2% of their frequencies, and would be 2.7% without four-phonon scattering. Four-phonon collisions make 36% of the scattering of those that carry the heat.", "Half of the heat is carried by phonons below 24 cm⁻¹, and nine tenths below 97, in a spectrum that reaches 323 and whose widest gap runs from 199 to 242. Half is carried by free paths of over 26 nm, in modes that hold 0.50% of the heat capacity. Half is carried by phonons that are faster than 1.8 km/s, and half by those that live longer than 13 ps. These medians follow whichever modes still carry the heat, so more scattering can raise them.", "By frequency, in steps of 20 cm⁻¹ from zero, the shares of the heat are 39, 25, 7, 10, 9 and 4%, with 5% above 120. By branch, counted from the lowest at each wavevector, the first 6 carry 32, 24, 11, 4, 4 and 5%, and the other 18 together 21%.", "These are the 8 modes with the largest shares of the heat on this mesh of 1,210 wavevectors, each with its number of equivalent wavevectors, its frequency, speed and lifetime, and their joint share: branch 1 at q = (1/11, 0, 0), ×4, 11 cm⁻¹, 2.1 km/s, 160 ps, 9.1%; branch 2 at q = (1/11, 0, 0), ×4, 11 cm⁻¹, 2.1 km/s, 74 ps, 4.2%; branch 3 at q = (1/11, 0, 0), ×4, 20 cm⁻¹, 3.8 km/s, 21 ps, 3.8%; branch 1 at q = (1/11, 0, 1/5), ×8, 11 cm⁻¹, 1.5 km/s, 66 ps, 3.5%; branch 2 at q = (1/11, 0, 1/5), ×8, 19 cm⁻¹, 2.2 km/s, 29 ps, 3.3%; branch 2 at q = (1/11, 1/11, 0), ×4, 18 cm⁻¹, 2.3 km/s, 49 ps, 2.8%; branch 2 at q = (0, 0, 1/5), ×2, 13 cm⁻¹, 2.1 km/s, 63 ps, 2.1%; branch 1 at q = (0, 0, 1/5), ×2, 13 cm⁻¹, 2.1 km/s, 63 ps, 2.1%. The modes nearest Γ also stand for the longer waves that the mesh misses, so their shares, and those of the lowest frequencies, depend on the mesh. The four-phonon rates are sampled at random, so the lifetime and share of a mode that is scattered mostly that way can be far off.", "It would be 58% higher without four-phonon scattering, 1% higher with one isotope of each element, and the same by relaxation times, which treat every collision as resisting the flow. Tunnelling between modes gives 14% of it, or 0.15 W/(m K), which is left out of the shares of the heat above. Our own correction for the longest sound waves, which phono3py's mesh samples poorly, gives 13% of the conductivity. In grains of 100 nm, whose walls scatter every phonon, it is 0.81 W/(m K), or 74% as much. Of the heat in those grains, tunnelling aside, half is carried below 38 cm⁻¹ and nine tenths below 108, and the lowest three branches carry 54%. With the bulk crystal's tunnelling, the conductivity within such a grain is 0.83 W/(m K) along a, 0.83 along b and 0.77 along c. Tunnelling isn't calculated again for the mean values without four-phonon scattering, with one isotope of each element and in grains, but is held at 0.15 W/(m K).", "By the fitted force constants, the lowest optical mode at Γ is 44 cm⁻¹, moving the atoms mostly perpendicular to c, with 47% of its kinetic energy on Se, 42% on Ag and 11% on Mg; and the lowest mode of the waves that double the cell, at q = (1/2, 1/2, 0), is 34 cm⁻¹, moving the atoms mostly perpendicular to c, with 56% of its kinetic energy on Ag and 35% on Se. Under 40 cm⁻¹ the fit can be off by tens of cm⁻¹, and can hide a weak instability.", "At 600 K its phonons are strongly damped. Heat then also shifts their frequencies, which is left out, and can change the value by a third or more.", "A separate calculation of its harmonic spectrum, by frozen waves, found no imaginary mode at its own wavevectors."]}, "run_times": {"this_property": ["Drawing of randomly displaced supercells: 1 s on 4 vCPUs (AMD EPYC).", "r²SCAN+rVV10 single point, 116 runs: from 8 s (32 atoms, 2×2×2 k-mesh) to 35 s (40 atoms, 9 k-points) on 16 vCPUs, summing to 27 min.", "r²SCAN+rVV10 single point, 28 runs (24 atoms): from 15 s (9 k-points) to 25 s (12 k-points) on 4 vCPUs (AMD EPYC), summing to 9.3 min.", "r²SCAN DFPT permittivity and Born charges with their ground state (8 atoms, 75 k-points, further k-points of its own for the field's response): 39 s on 4 vCPUs (AMD EPYC 9R45).", "phono3py and FourPhonon, phonon Boltzmann transport with three-phonon scattering and randomly sampled four-phonon processes, after a fit of force constants to given forces (8 atoms, 1,210 three-phonon q-points): 3.1 min on 16 vCPUs (AMD EPYC).", "Together these used 8.6 vCPU-hours."]}}